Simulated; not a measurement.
{"formula": "Sr2MgCu3Ge4", "space_group": "P-4m2", "property": "orbital make-up of the electronic states", "method": {"name": "r²SCAN, with Löwdin's projections of the states", "program": "our DFT code", "known_error": "In our tests on 61 crystals, our DFT code and VASP agreed within 0.05 eV on a centre and 1 point on a share nine times in ten, but another choice of orbitals often changes a share by 10 to 60% of itself, and typically moves a centre by 0.1 eV, or by 0.3 for an early metal's d and 0.7 for a metal's p."}, "notes": ["Our DFT code projects the states on free atoms' orbitals, made orthogonal by Löwdin's method, and our own script averages over energy, so counts and shares are approximate.", "A shell's centre is the mean energy of the middle 80% of its filled states, over all its element's atoms, and its marks are the means around their 10% and 90% points. Its count includes its share of the bonds, so a formally empty shell has one too.", "Energies are from the Fermi level, and states are counted down to −12 eV, or −17 for Ge 4s and Ge 4p. A shell may have gaps between its marks, so its centre is a mean and needn't be a level. Weight in a distant band can pull a mark far out, and the centre too.", "Densities of states are of both spins, and are converged to about 5%, except beside narrow peaks and in dips. Those at the Fermi level are averaged over about 0.1 eV, so beside a steep edge they take in its tail.", "The rest of the states lies in shells that aren't named, such as most elements' outer s, or in no orbital, as between the atoms. Most metals' empty p shells aren't projected on, so their neighbours' counts and shares take in part of that weight.", "The empty d shell of Sr is projected on for the shares, and not for the counts.", "The d shell of Sr is wide enough to take in part of the neighbours' states, so its weight at the Fermi level can be too high."], "values": {"filled_shells": {"Cu 3d": {"electrons_per_atom": 9.7, "centre_eV": -3.17, "lower_mark_eV": -4.0, "upper_mark_eV": -2.2}, "Ge 4s": {"electrons_per_atom": 1.6, "centre_eV": -8.26, "lower_mark_eV": -10.2, "upper_mark_eV": -3.0}, "Ge 4p": {"electrons_per_atom": 3.5, "centre_eV": -2.44, "lower_mark_eV": -5.3, "upper_mark_eV": -0.5}}, "states_at_the_fermi_level_per_eV_per_atom": 0.39, "mean_states_per_eV_per_atom_in_ranges_from_the_fermi_level": {"−1.5 to 0 eV": 0.52, "−0.3 to 0 eV": 0.37, "0 to 0.3 eV": 0.35, "0 to 1.5 eV": 0.25}, "shares_at_the_fermi_level_percent": {"Ge 4p": 60, "Sr 4d": 15, "Cu 3d": 13, "Ge 4s": 5, "the rest": 8}, "states_at_the_fermi_level_per_eV_per_atom_of_its_element": {"Sr 4d": 0.3, "Cu 3d": 0.16, "Ge 4s": 0.047, "Ge 4p": 0.59}}, "structure": {"cell": {"a": 4.28, "c": 10.641}, "sites": [["Sr", "2g", 0, 0.5, 0.2584], ["Mg", "1a", 0, 0, 0], ["Cu", "1b", 0.5, 0.5, 0], ["Cu", "2g", 0, 0.5, 0.6239], ["Ge", "1c", 0.5, 0.5, 0.5], ["Ge", "1d", 0, 0, 0.5], ["Ge", "2g", 0, 0.5, 0.8556]], "relaxed_in": "r²SCAN", "starting_structure": "a calculated one from the Alexandria database"}, "ground_state": {"method": "r²SCAN", "program": "our DFT code", "energy_above_hull_meV_per_atom": 60, "magnetic_order": "none"}, "notes_on_the_results": {"notes": ["Within 1.5 eV of the Fermi level the density of states, per eV and atom and averaged over about 0.1 eV, is highest (0.64) at −1.00 eV. Within 1.5 eV of the Fermi level it is lowest (0.093) at the upper end of that range."]}, "run_times": {"this_property": ["Our DFT code, r²SCAN single point with density of states, 2 runs (10 atoms, 256 k-points, 1,575-point k-mesh for the density of states): 33 s each on 16 vCPUs (AMD EPYC).", "Of these, the runs added for the analysis of the shells (methods run: r²SCAN) used 8.8 vCPU-minutes.", "Of these, the runs added for the analysis of the Fermi level (methods run: r²SCAN) used 8.8 vCPU-minutes.", "A calculation may also rest on runs that weren't added for it."]}}